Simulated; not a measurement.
{"formula": "CoBe", "space_group": "Pm-3m", "property": "orbital make-up of the electronic states", "method": {"name": "r²SCAN, with Löwdin's projections of the states", "program": "our DFT code", "known_error": "In our tests on 61 crystals, our DFT code and VASP agreed within 0.05 eV on a centre and 1 point on a share nine times in ten, but another choice of orbitals often changes a share by 10 to 60% of itself, and typically moves a centre by 0.1 eV, or by 0.3 for an early metal's d and 0.7 for a metal's p."}, "notes": ["Our DFT code projects the states on free atoms' orbitals, made orthogonal by Löwdin's method, and our own script averages over energy, so counts and shares are approximate.", "A shell's centre is the mean energy of the middle 80% of its filled states, over all its element's atoms, and its marks are the means around their 10% and 90% points. Its count includes its share of the bonds, so a formally empty shell has one too.", "Energies are from the Fermi level, and states are counted down to −12 eV. A shell may have gaps between its marks, so its centre is a mean and needn't be a level. Weight in a distant band can pull a mark far out, and the centre too.", "Densities of states are of both spins, and are converged to about 5%, except beside narrow peaks and in dips. Those at the Fermi level are averaged over about 0.1 eV, so beside a steep edge they take in its tail.", "The rest of the states lies in shells that aren't named, such as most elements' outer s, or in no orbital, as between the atoms. Most metals' empty p shells aren't projected on, so their neighbours' counts and shares take in part of that weight.", "The remaining notes are on the crystal's structure and ground state.", "r²SCAN puts the magnetic metals Cr, Fe and Co too low in energy beside many of their compounds, so one that has been made can seem unstable, most of all where that element is among its competing phases.", "r²SCAN can give a metal moments that are too large, or that the real one lacks, and can choose the wrong order."], "caution": "The crystal's structure or ground state is in some doubt; see the notes after the results.", "structure": {"cell": {"a": 2.573}, "sites": [["Co", "1a", 0, 0, 0], ["Be", "1b", 0.5, 0.5, 0.5]], "relaxed_in": "r²SCAN", "starting_structure": "a measured one from the Crystallography Open Database"}, "values": {"filled_shells": {"Co 3d": {"electrons_per_atom": 7.9, "centre_eV": -1.74, "lower_mark_eV": -3.9, "upper_mark_eV": -0.4}}, "states_at_the_fermi_level_per_eV_per_atom": 0.85, "mean_states_per_eV_per_atom_in_ranges_from_the_fermi_level": {"−1.5 to 0 eV": 1.41, "−0.3 to 0 eV": 1.03, "0 to 0.3 eV": 0.75, "0 to 1.5 eV": 0.36}, "shares_at_the_fermi_level_percent": {"Co 3d": 90, "the rest": 10}, "states_at_the_fermi_level_per_eV_per_atom_of_its_element": {"Co 3d": 1.53}}, "ground_state": {"method": "r²SCAN", "program": "our DFT code", "energy_above_hull_meV_per_atom": 4, "magnetic_order": "ferromagnetic", "kind_of_order_is_decided_in_this_method": false}, "notes_on_the_results": {"notes": ["Within 1.5 eV of the Fermi level the density of states, per eV and atom and averaged over about 0.1 eV, is highest (1.76) at −1.20 eV. It stays above half of that from −1.48 to −0.03 eV. Within 1.5 eV of the Fermi level it is lowest (0.20) at +0.85 eV.", "The remaining notes are on the crystal's structure and ground state.", "The magnetic order is undecided, since the lowest states are too close to rank with confidence."]}, "run_times": {"this_property": ["Our DFT code, r²SCAN single point with density of states (2 atoms, 14×14×14 k-mesh, 25×25×25 k-mesh for the density of states, spin-polarised): 10 s on 4 vCPUs (AMD EPYC)."]}}